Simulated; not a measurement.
{"material": "amorphous Si₆₆Al₂₂Ca₁₂ oxide", "nominal_atomic_percent": {"Al": 7.94, "Ca": 4.33, "O": 63.9, "Si": 23.83}, "how_its_cells_were_made": "The learned potential PET-MAD-S 1.6 cooled 6 melts of about 101 atoms (starting temperature 4000 to 4400 K) at 87 to 97 K/ps, with its pressure corrected to DFT's, to 45% of their starting temperature, and then to 300 K in a few ps. VASP, in r²SCAN+rVV10 without spin, then relaxed each glass's atoms and volume at 0 K. Springs kept the hot anions from pairing. So fast a quench leaves more disorder than a real glass has, and the composition may really crystallise or unmix.", "cell": "Number 4 of 6. One cell's values scatter about the glass's.", "atoms_in_the_cell": {"Al": 8, "Ca": 4, "O": 64, "Si": 24}, "structure": {"method": "A learned potential's quench, last relaxed in r²SCAN+rVV10 by our DFT code.", "cubic_cell_side_angstrom": 11.434, "positions_angstrom": {"Al": [[11.42, 3.23, 10.53], [10.97, 7.48, 7.28], [4.54, 0.65, 2.25], [8.64, 2.11, 0.35], [10.44, 3.95, 3.0], [6.49, 9.04, 9.56], [9.75, 8.91, 1.46], [1.89, 0.36, 3.84]], "Ca": [[1.07, 11.43, 0.67], [10.11, 6.97, 4.15], [7.11, 3.94, 4.53], [6.42, 0.65, 10.15]], "O": [[9.3, 7.55, 6.67], [6.43, 6.8, 1.67], [3.57, 2.69, 6.95], [11.2, 4.93, 4.17], [6.53, 7.54, 10.46], [10.08, 1.71, 8.02], [9.9, 8.25, 9.75], [0.5, 8.96, 7.07], [5.25, 11.25, 3.63], [10.24, 10.79, 9.15], [7.33, 1.37, 4.17], [0.73, 7.64, 11.13], [9.42, 9.75, 2.91], [1.63, 4.14, 5.96], [1.95, 1.68, 4.96], [2.82, 0.45, 2.4], [9.18, 2.99, 3.74], [10.96, 3.91, 9.05], [8.26, 5.8, 4.98], [5.42, 1.38, 5.79], [6.34, 4.46, 9.39], [9.77, 3.49, 0.07], [10.32, 5.93, 10.97], [8.76, 1.19, 10.31], [3.75, 3.57, 4.55], [7.81, 5.42, 11.42], [1.16, 5.78, 1.62], [5.28, 4.88, 0.32], [6.13, 3.67, 6.81], [0.4, 11.22, 3.01], [5.04, 0.17, 0.64], [10.22, 10.04, 0.21], [1.97, 8.38, 1.83], [10.94, 7.75, 2.05], [2.71, 10.7, 11.01], [0.08, 6.64, 8.69], [11.19, 9.39, 4.69], [2.25, 10.34, 5.01], [0.12, 6.4, 6.03], [1.39, 3.83, 11.29], [3.85, 6.66, 1.76], [6.89, 7.91, 5.6], [5.01, 2.3, 2.53], [5.3, 4.79, 2.96], [8.47, 3.75, 8.07], [0.34, 3.27, 2.13], [4.0, 8.75, 3.42], [7.91, 9.96, 10.12], [8.8, 1.28, 1.85], [4.39, 9.06, 0.86], [6.82, 10.57, 5.65], [8.56, 7.87, 0.8], [9.5, 5.14, 2.05], [2.95, 3.92, 2.02], [9.74, 0.42, 4.32], [7.07, 2.88, 0.05], [5.59, 1.7, 8.49], [11.32, 1.46, 10.43], [10.51, 3.9, 6.45], [2.22, 8.03, 5.25], [4.59, 9.21, 5.94], [6.45, 9.08, 7.85], [5.19, 10.1, 10.04], [7.21, 5.99, 7.43]], "Si": [[6.55, 4.29, 10.96], [11.02, 7.12, 10.1], [5.18, 5.79, 1.68], [6.21, 9.21, 6.3], [9.41, 5.05, 0.47], [5.15, 2.29, 7.11], [1.08, 9.16, 5.62], [1.47, 4.19, 1.41], [7.28, 7.12, 0.34], [4.22, 10.38, 11.3], [7.94, 6.81, 6.2], [8.8, 1.44, 3.47], [0.86, 7.32, 1.28], [10.04, 3.35, 7.88], [10.53, 10.56, 3.72], [6.18, 0.36, 4.8], [3.43, 9.06, 4.87], [7.04, 4.47, 7.93], [4.16, 3.55, 3.0], [3.57, 8.25, 1.94], [10.12, 0.93, 9.43], [0.2, 4.83, 5.72], [9.51, 9.76, 10.18], [2.68, 2.95, 5.62]]}}, "density": {"method": "The volume that VASP's r²SCAN+rVV10 gave after the learned potential's quench.", "known_error": "It was 4% from the measured density (root mean square) in 45 oxide glasses and dense films.", "caution": "Some of these results are doubtful; see the notes after them.", "g_per_cm3": 2.3, "notes_on_the_results": {"caution": ["In this cell, 7% of the volume lies over 2.2 Å from any atom, where another cell of this glass has 1%. Such holes can put the density, the conductivity and the dielectric constants far under a dense film's."]}}, "thermal_conductivity": {"method": "Calculated by the harmonic theory of Allen and Feldman, in r²SCAN+rVV10 without spin, by our plane-wave PAW DFT code. That relaxed the cell's atoms again at its volume, to 0.003 eV/Å, and found its force constants by perturbation theory, at 500 eV and Γ. They were interpolated to 4×4×4 wavevectors, with the long-ranged forces of the Born charges. A mode's diffusivity sums its couplings to the others by the heat flux, and we gave that sum's delta function a Gaussian's standard deviation of 1.4 meV, which is four spacings of the lower half of the modes. The modes have Bose–Einstein statistics, and the structure is frozen at every temperature. Anharmonicity, the long free paths of sound waves, any electrons' heat and a film's interfaces are left out.", "known_error": "It usually reads low, and it failed its check on films. For about 55 bulk oxide glasses at room temperature, it gave a median 0.8 of the measured value, and 0.65 to 1.1 for eight in ten. About a quarter of those were measured as diffusivities, which we multiplied by our own heat capacities. For 19 oxide and nitride films the median was 0.8 too, but that range was 0.5 to 1.6, and it predicted the changes between one laboratory's films no better than assuming none. In–Zn and In–Ga–Zn oxides read 0.45 to 0.75, and no oxide of Hf or Zr could be checked. Other temperatures are nearly unchecked, and the cold values can be much lower still, as Si₃N₄'s was at 100 K.", "at_300_k_w_per_m_k": 0.823, "along_x_y_and_z_at_300_k_w_per_m_k": [0.832, 0.851, 0.784], "by_temperature_w_per_m_k": {"100 K": 0.409, "150 K": 0.57, "200 K": 0.682, "250 K": 0.762, "300 K": 0.823, "400 K": 0.905, "500 K": 0.956, "600 K": 0.989}}, "dielectric_response": {"method": "Perturbation theory in r²SCAN+rVV10 by our DFT code, on a shifted 2×2×2 mesh, with the ions' part from the harmonic modes at Γ. One soft mode can dominate that part in a cell.", "known_error": "These weren't themselves checked against measurements. In 356 oxide cells both constants were a median 2% above those of a method in VASP, whose static constant erred by about 25% against measured oxides. That one was 1.6 to 1.8 times too high for five of nine films with much La or Zr, and only 0.4 to 0.6 of the four highest measured constants, those of Nb₂O₅, SrTa₂O₆, LaLuO₃ and a bismuth borate.", "electronic_dielectric_constant": 2.24, "static_dielectric_constant": 4.89, "mean_born_charges_e": {"Al": 2.58, "Ca": 2.31, "O": -1.64, "Si": 3.12}}, "run_times": ["r²SCAN+rVV10 relaxation, perturbation theory with a field and Allen–Feldman sums in our DFT code (100 atoms): 329 s on 16 vCPUs (AMD EPYC)."]}